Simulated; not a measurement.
{"formula": "Sr3Ca", "space_group": "P4/mmm", "property": "Bader charges", "method": {"name": "r²SCAN, with Bader's analysis of the density", "program": "our DFT code", "known_error": "In our tests on over 100 crystals, our DFT code's and VASP's mean charges of an element differed by 0.01 e in the median, and by about 0.3 e at most, in perchlorates, where our DFT code's match a calculation with all the electrons."}, "notes": ["Sites are numbered by element in the order of the structure's list, and are given only where an element's atoms differ by 0.05 e or more.", "A Bader charge is not an oxidation state: in a salt it's usually smaller, and in an alloy it also counts how the atoms share the space.", "Our own script averages the atoms' charges, and gives any maximum of the density on a bond between two like atoms of a non-metal or metalloid to those atoms.", "Electrons between the atoms, as in an electride, count as an atom's unless the density has a maximum there."], "caution": "The crystal's structure or ground state is in some doubt; see the notes after the results.", "values": {"mean_charges_e": {"Sr": 0.31, "Ca": -0.94}, "charges_of_unlike_sites_e": {"Sr1": 0.0, "Sr2": 0.47}, "mean_basin_volumes_Å3": {"Sr": 48.1, "Ca": 68.3}}, "structure": {"cell": {"a": 4.227, "c": 11.903}, "sites": [["Sr", "1a", 0, 0, 0], ["Sr", "2h", 0.5, 0.5, 0.2631], ["Ca", "1b", 0, 0, 0.5]], "relaxed_in": "r²SCAN", "starting_structure": "a calculated one from the Alexandria database"}, "ground_state": {"method": "r²SCAN", "program": "our DFT code", "energy_above_hull_meV_per_atom": 24, "magnetic_order": "none", "kind_of_order_is_decided_in_this_method": false}, "notes_on_the_results": {"notes": ["The remaining notes are on the crystal's structure and ground state.", "A rougher run with a net moment of 1 μB held in the primitive cell lay 8.5 meV per atom lower, so a state with moments probably lies lower."]}, "run_times": {"this_property": ["Our DFT code, r²SCAN single point with Bader charges (4 atoms, 968 k-points): 18 s on 4 vCPUs (AMD EPYC)."]}}